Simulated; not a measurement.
{"property": "capture of carriers at a defect's level", "host": "monoclinic HfO₂", "formula": "HfO2", "space_group": "P2_1/c", "defect": "Ca on a site of Hf next to Ca on a site of Hf", "symbol": "Ca_Hf–Ca_Hf", "level": "(-1/-2)", "series": ["Capture at the levels of Ca_Hf–Ca_Hf in monoclinic HfO₂", "Capture at the (-1/-2) level of Ca_Hf in monoclinic HfO₂, alone and with a neighbouring defect"], "method": "Every value is calculated by DFT, and not measured, in our plane-wave PAW DFT code. Each is under its method's name: the screened hybrid HSE06; DD-r²SCAN, which is r²SCAN with a share of 1/ε∞ = 0.22 of unscreened exact exchange; the middle-range hybrid HISS; or plain r²SCAN, whose gap is too narrow. The cell has 144 sites, on r²SCAN's lattice, with one mean-value k-point and smooth cutoffs centred on 510 eV (HSE06 and HISS) and 540 eV (DD-r²SCAN and r²SCAN). Each charge's start came from a search of many sites, shapes and spins in r²SCAN and HSE06, on an earlier build. HSE06 relaxed those starts. To find two states that a downhill path joins, one charge's structure is then given the other charge and relaxed. Each method relaxed both states at those spins, and followed each along the line through the minima, with closed shells kept unpolarised. Lower electronic states were searched for at both minima's structures, and not at the other points. The points take a looser SCF tolerance than the default, which moved a test's energy by under 0.2 meV. Where the carrier leaves its orbital on the defect, the difference of the two curves is extended as a straight line. Levels have Kumagai and Oba's correction (Phys. Rev. B 89, 195205), and count from that method's own band edges. The ions beyond the cell are added, as a second vibration that a point charge displaces, to the relaxation energies, Huang–Rhys factors, light, barriers and cross-sections. Cross-sections follow Alkauskas, Yan and Van de Walle (Phys. Rev. B 90, 075202), on each method's anharmonic curves. All take HSE06's electron–phonon coupling with the bands within 26 meV of the edge, uncorrected for the cell's charge, and a point charge's Sommerfeld factor at HSE06's harmonic mean mass. That analysis is by our own code. There is no spin–orbit coupling, dispersion term, vibrational entropy or narrowing of the gap by vibrations.", "lab_check": {"result": "This kind missed most of the marks that were set before it was compared with measurements. Only its levels passed. The figures are HSE06's, mostly for Si, Ge and GaN, and no gate oxide or silicon nitride was checked.", "levels": "Passed in HSE06 and DD-r²SCAN, and missed in the other two. 55 of 57 were found, and missed by 0.13 eV on average (10% of the gap), and by up to 0.67. DD-r²SCAN's missed by 0.13, HISS's by 0.18 and r²SCAN's by 0.28. Differences within a host missed by 0.14 eV, which is 90% of their mean size, though those over 0.2 eV had the right sign in 93% of pairs. The only three in oxides (Ga₂O₃ and ZnO) were all about 0.4 eV too shallow (34 to 71% of their depth). HSE06's gaps of GaN and AlN are 8% too narrow, and the other hybrids' 5 to 16% too wide. Oxides' gaps may be further off.", "relaxation_energies": "Missed. 20 were too large by 0.17 eV on average (53% of the measured mean), as an offset and not a factor, and the other hybrids' were larger still. In GaN about 0.07 eV of that comes from how the measured ones are defined. Changes within a host were good to 28%, and those over 0.1 eV had the right sign in 96% of pairs. Ten phonon energies were 37% too low, largely as they leave out the ions beyond the cell.", "light": "Missed. All 16 energies were too low, by 0.45 eV on average (17%; DD-r²SCAN's missed by 12% and HISS's by 11%) and by up to 1.3 in ZnO, though changes over 0.2 eV within a host all had the right sign. Ten widths in GaN were within 11% on average, but their order was unreliable.", "cross_sections": "Missed badly. 30 of 44 got a value. The 16 that release under three times their relaxation energy were off by a median factor of 10, and by up to 10⁵. The other 14 were off by a median factor of about 6,000, and by up to 10¹⁰ or more, nearly all too low, as were all 7 at attractive centres.", "barriers": "Missed. The cross-sections' own had a value for only 11, which missed by 0.02 eV on average, or as much as their size. Of the 16 classical barriers on the curves, 8 were under 0.1 eV, and the rest were 0.12 to 2.3 eV. So a high barrier or a small cross-section here doesn't show that the real capture is slow."}, "known_error": "A random sample, of 69 levels of 25 defects, was repeated in HSE06 in a cell about twice as large, at one k-point. In gaps over 2 eV the levels moved by 0.3% of the gap on average, the relaxation energies by 1.5% of their mean and the barriers by 5% of theirs. In narrower gaps those were 1.3%, 7% and 27%, the last mostly in a few cases. Cross-sections typically moved under twofold, but at worst by over 10⁵ (in Ge). By the later, fuller set of those repeats, about one in nine distances between the minima, and one in seven Huang–Rhys factors, moved by 10% or more. Searching 26 crossings in all coordinates changed their barriers by about 20% of their mean, and lowered 5 by over 0.1 eV. In a small cell, VASP's HSE06 repeated 172 sums of the two relaxation energies to 0.3% of their mean in the wider gaps, and to 0.5% in the narrower. In one more it ended in another electronic state, and was 55% higher. A barrier that rests on an extended curve is rough. Searching 61 defects again, with three times the random moves, found a lower state at 7 of their 183 stable charges (4%).", "definitions": "Q is the mass-weighted distance along the straight line from the higher charge's minimum (x = 0) to the lower's (x = 1). A charge's relaxation energy is its energy at the other's structure above its own minimum. Its phonon energy is from the cell's curvature along Q about that minimum, and its Huang–Rhys factor counts the phonons in its relaxation. A barrier on the curves is the least classical energy at which the two states meet, with the carrier at its band's edge. Tunnelling or a crossing off the line can make a real activation energy far lower, and a repulsive centre's field adds to it. Marcus's is (released − λ)²/4λ, for the mean relaxation energy λ, where the two are within twofold. A capture is inverted if it releases more than the final charge's relaxation energy. Light's energies are vertical ones, between the level and that band's edge. They're given where they lie in the gap and both charges keep the carrier on the defect, and don't show that it glows. A width is at half height, for a Gaussian. It takes one vibration along the line for all those in the cell, and so is narrower than they would give wherever soft and stiff ones both take part. A cross-section is for direct capture by many phonons alone, into one final structure, and is the coefficient over √(3kT/m), with the density-of-states mass. It leaves out capture through excited or hydrogen-like states, other vibrations, Auger capture and light, so a real one can be far larger. The carrier is taken to be in its band, though many oxides trap holes by themselves. A host's atom between the sites, with an empty site beside it, has sometimes just swung aside by about 1 Å, with its bonds whole. A small v is a vacancy.", "notes_with_values_in_HSE06_unless_they_name_another_method": ["In this host HSE06 traps a hole with no defect, about 0.11 eV from its band's edge. So a defect binds one only by as much as its level is deeper than that.", "Some of these results are doubtful; see the notes after them."], "band_gap_eV": {"HSE06": 5.72, "DD-r²SCAN": 6.58, "HISS": 6.58, "r²SCAN": 4.59}, "level_above_valence_band_eV": {"HSE06": 1.15, "DD-r²SCAN": 1.54, "HISS": 1.64, "r²SCAN": 0.44}, "distance_between_the_minima_u½Å": {"HSE06": 3.06, "DD-r²SCAN": 3.07, "HISS": 3.12, "r²SCAN": 2.55}, "longest_move_of_an_atom_Å": {"HSE06": 0.21, "DD-r²SCAN": 0.2, "HISS": 0.21, "r²SCAN": 0.28}, "part_of_each_relaxation_energy_from_ions_beyond_the_cell_eV": 0.28, "states": [{"charge": -1, "net_spin_μB": 1, "structure_in_HSE06": "One O lies between the sites, with 1 O at 1.31 Å, 1 Hf at 2.39 Å and 2 Ca at 2.41 to 2.51 Å. One Ca lies on a 7-fold site of Hf, with 7 O at 2.21 to 2.51 Å. One Ca lies on a 7-fold site of Hf, with 7 O at 2.15 to 2.47 Å. A 3-fold site of O is empty, 1.63 Å from the O, 2.08 Å from the Ca and 2.20 Å from the Ca.", "relaxation_is_a_rough_one_from_an_extended_curve_in": "HSE06, DD-r²SCAN and r²SCAN", "relaxation_energy_eV": {"HSE06": 1.21, "DD-r²SCAN": 1.33, "HISS": 1.49, "r²SCAN": 0.68}, "phonon_energy_meV": {"HSE06": 33, "DD-r²SCAN": 34, "HISS": 35, "r²SCAN": 25}, "Huang_Rhys_factor": {"HSE06": 32.0, "DD-r²SCAN": 34.0, "HISS": 38.0, "r²SCAN": 19.0}}, {"charge": -2, "net_spin_μB": 0, "structure_in_HSE06": "One O lies between the sites, with 1 O at 1.45 Å, 1 Hf at 2.22 Å and 2 Ca at 2.28 to 2.45 Å. One Ca lies on a 7-fold site of Hf, with 7 O at 2.20 to 2.45 Å. One Ca lies on a 7-fold site of Hf, with 7 O at 2.20 to 2.39 Å. A 3-fold site of O is empty, 1.63 Å from the O, 2.00 Å from the Ca and 2.16 Å from the Ca.", "relaxation_energy_eV": {"HSE06": 1.48, "DD-r²SCAN": 1.53, "HISS": 1.62, "r²SCAN": 1.05}, "phonon_energy_meV": {"HSE06": 32, "DD-r²SCAN": 33, "HISS": 33, "r²SCAN": 31}, "Huang_Rhys_factor": {"HSE06": 41.0, "DD-r²SCAN": 42.0, "HISS": 43.0, "r²SCAN": 28.0}}], "electron_capture": {"reaction": "Ca_Hf–Ca_Hf(-1) + e⁻ → Ca_Hf–Ca_Hf(-2)", "centre": "repulsive", "energy_released_eV": {"HSE06": 4.57, "DD-r²SCAN": 5.04, "HISS": 4.94, "r²SCAN": 4.15}, "Marcus's_barrier_eV": {"HSE06": 1.93, "DD-r²SCAN": 2.27, "HISS": 1.84, "r²SCAN": "over 2.5"}, "emitted_light_eV": {"HSE06": 3.09, "DD-r²SCAN": 3.51, "HISS": 3.31, "r²SCAN": 3.1}, "its_width_at_0_K_eV": {"HSE06": 0.6, "DD-r²SCAN": 0.61, "HISS": 0.62, "r²SCAN": 0.55}, "absorbed_light_that_frees_the_carrier_eV": {"HISS": 6.42}, "doubts_on_the_cross_section": "In HSE06 the capture releases over three times its relaxation energy, where one vibration gives far too little, and other routes usually take over.", "direct_multiphonon_cross_section_at_300_K_cm²": {"HSE06": "under 1e-24", "DD-r²SCAN": "under 1e-24", "HISS": "under 1e-24", "r²SCAN": "under 1e-24"}, "in_HSE06": {"coupling_eV_per_u½Å": 0.014, "coupling_taken_at": "Ca_Hf–Ca_Hf(-1)", "Sommerfeld_factor_at_300_K": 0.009}}, "hole_capture": {"reaction": "Ca_Hf–Ca_Hf(-2) + h⁺ → Ca_Hf–Ca_Hf(-1)", "centre": "attractive", "energy_released_eV": {"HSE06": 1.15, "DD-r²SCAN": 1.54, "HISS": 1.64, "r²SCAN": 0.44}, "barrier_rests_on_an_extended_curve_in": "HSE06, DD-r²SCAN, HISS and r²SCAN", "barrier_on_the_curves_eV": {"HSE06": 0.0, "DD-r²SCAN": 0.01, "HISS": 0.0, "r²SCAN": 0.02}, "Marcus's_barrier_eV": {"HSE06": 0.01, "DD-r²SCAN": 0.0, "HISS": 0.0, "r²SCAN": 0.05}, "emitted_light_eV": {"HISS": 0.15}, "absorbed_light_that_frees_the_carrier_eV": {"HSE06": 2.63, "DD-r²SCAN": 3.07, "HISS": 3.26, "r²SCAN": 1.49}, "doubts_on_the_cross_section": "A value over 1.4e-14 cm² passes what s-wave scattering allows at 300 K, so it only shows that the capture is very fast.", "direct_multiphonon_cross_section_at_300_K_cm²": {"HSE06": 7.8e-13, "DD-r²SCAN": 6.3e-13, "HISS": 7e-13, "r²SCAN": 3e-13}, "its_range_among_the_hybrids_in_decades": 0.1, "in_HSE06": {"coupling_eV_per_u½Å": 0.028, "coupling_taken_at": "Ca_Hf–Ca_Hf(-1)", "Sommerfeld_factor_at_300_K": 30.0, "coefficient_at_300_K_cm³_per_s": 5.2e-06, "cross_section_cm²": {"150 K": 1.8e-12, "450 K": 4.5e-13}, "its_activation_energy_near_300_K_eV": -0.03}}, "agreement_between_methods": {"the_level_lies": {"in the gap's lower half": "HSE06, DD-r²SCAN, HISS and r²SCAN"}, "the_lower_barrier_on_the_curves_is": {"the hole's": "HSE06, DD-r²SCAN, HISS and r²SCAN"}, "the_electron's_capture_is": {"inverted": "HSE06, DD-r²SCAN, HISS and r²SCAN"}, "the_hole's_capture_is": {"not inverted": "HSE06 and r²SCAN", "inverted": "DD-r²SCAN and HISS"}, "range_of_λ_among_the_hybrids_as_percent_of_its_mean": 14}, "atoms_in_HSE06": {"orbital_that_takes_the_carrier": "By Löwdin's projections at x = 0.5 and one k-point, which can make like atoms differ, it has 48% on O1 (mostly p), 30% on O2 (mostly p) and 6% on O5 (mostly p), and 2% on the half of the atoms that is furthest from the defect.", "bonds_and_near_distances_that_change_most_Å_from_-1_to_-2": ["Hf1–O1 2.390 → 2.216", "O2–Ca2 2.469 → 2.303", "O2–O1 1.309 → 1.452", "O1–Ca2 2.408 → 2.281", "Hf1–O13 2.092 → 2.208", "Hf1–O2 2.221 → 2.105"], "columns": "atom | place at x = 0, in Å from the defect's middle | move to x = 1, in Å | moments at x = 0 and 1, in μB | Bader charges likewise", "nearest_atoms": ["O1 | 0.29 0.35 -0.97 | 0.07 -0.02 0.01 | 0.50 0.00 | -0.36 -0.71", "Ca1 | -1.70 1.14 0.34 | 0.09 -0.03 -0.06 | 0.01 0.00 | 1.59 1.59", "Ca2 | 1.31 -1.61 0.00 | -0.01 0.07 -0.06 | 0.02 0.00 | 1.58 1.58", "O2 | 0.28 -0.51 -1.96 | 0.12 -0.17 -0.04 | 0.38 0.00 | -0.49 -0.79", "O3 | 2.03 -3.00 1.47 | -0.01 0.02 -0.01 | 0.00 0.00 | -1.40 -1.41", "O4 | -0.66 -2.45 -0.40 | -0.02 0.01 0.04 | 0.01 0.00 | -1.37 -1.37", "O5 | -0.41 2.78 -0.41 | -0.04 0.09 0.03 | 0.03 0.00 | -1.33 -1.34", "O6 | 2.44 -3.04 -1.30 | 0.02 -0.01 -0.01 | 0.00 0.00 | -1.40 -1.40", "O7 | -2.40 -0.40 -1.15 | -0.01 0.00 -0.02 | 0.00 0.00 | -1.40 -1.39", "O8 | -0.80 1.81 2.31 | 0.01 -0.01 -0.01 | 0.00 0.00 | -1.37 -1.37", "O9 | -3.30 2.36 1.43 | 0.02 -0.01 -0.02 | 0.00 0.00 | -1.41 -1.41", "O10 | 2.27 -0.27 1.60 | 0.02 0.00 0.02 | 0.00 0.00 | -1.43 -1.43", "O11 | -2.82 -0.45 1.59 | 0.02 -0.01 -0.01 | 0.00 0.00 | -1.40 -1.40", "O12 | -2.83 2.29 -1.35 | 0.01 0.00 -0.01 | 0.00 0.00 | -1.41 -1.41", "Hf1 | 1.82 0.89 -2.73 | -0.10 -0.06 0.09 | 0.01 0.00 | 2.75 2.76", "O13 | 2.81 2.31 -3.90 | -0.02 0.00 0.02 | 0.00 0.00 | -1.40 -1.41"]}, "curves_in_HSE06": {"columns": "x | Q in u½Å | the cell's energy in eV above its own minimum, of Ca_Hf–Ca_Hf(-1) | of Ca_Hf–Ca_Hf(-2). Brackets mark a point that the curve leaves out, as one charge's electrons are changing their state there or before it, and a dash one that wasn't obtained.", "points": ["-1.36 | -4.16 | 2.615 | 6.979", "-1.02 | -3.11 | 1.414 | 5.051", "-0.68 | -2.09 | 0.614 | 3.476", "-0.35 | -1.08 | 0.157 | 2.217", "0.00 | 0.00 | 0.000 | 1.197", "0.25 | 0.77 | 0.072 | 0.668", "0.50 | 1.53 | 0.273 | 0.295", "0.75 | 2.30 | 0.558 | 0.073", "1.00 | 3.06 | (0.789) | 0.000", "1.34 | 4.12 | (0.956) | 0.138", "1.72 | 5.26 | – | 0.598", "2.10 | 6.44 | – | 1.397", "2.51 | 7.69 | – | 2.591"]}, "host_crystal": {"primitive_cell_Å": ["5.1136 0.0000 -0.0068", "0.0000 5.1816 0.0000", "-0.8647 0.0000 5.2237"], "supercell_matrix": [[-1, 2, -1], [1, 2, 1], [2, -1, -1]], "nearest_image_Å": 12.4, "means_over_directions_in_r²SCAN": {"optical_permittivity": 4.55, "static_permittivity": 17.6, "mean_longitudinal_optical_phonon_meV": 83}, "masses_of_one_band_and_valley_in_HSE06": {"electron": {"density_of_states": 1.6, "harmonic_mean": 1.3}, "hole": {"density_of_states": 3.1, "harmonic_mean": 2.7}}}, "notes_on_the_results": {"notes_with_values_in_HSE06_unless_they_name_another_method": ["In HISS the carrier changes its orbital on the defect between the minima. The curves keep to one orbital, so barriers beyond that change are less sure."]}, "run_times": ["HSE06 relaxation and search for lower electronic states in our DFT code, 3 runs (144 atoms): 29 to 39 s each on one H100.", "HSE06 in our DFT code: both charges' relaxations, the points of both curves, and the searches for lower electronic states (144 atoms): 244 s on one H100.", "HSE06 relaxation of the perfect supercell, and band edges in the primitive cell, in our DFT code (144 atoms): 19 s on one H200.", "HSE06 electron–phonon couplings with the band edges in our DFT code (144 atoms): 176 s on one H100.", "DD-r²SCAN in our DFT code: both charges' relaxations, the points of both curves, and the searches for lower electronic states (144 atoms): 285 s on one H100.", "DD-r²SCAN relaxation of the perfect supercell, and band edges in the primitive cell, in our DFT code (144 atoms): 17 s on one H200.", "HISS in our DFT code: both charges' relaxations, the points of both curves, and the searches for lower electronic states (144 atoms): 336 s on one H100.", "HISS relaxation of the perfect supercell, and band edges in the primitive cell, in our DFT code (144 atoms): 49 s on one H200.", "r²SCAN in our DFT code: both charges' relaxations, the points of both curves, and the searches for lower electronic states (144 atoms): 1,376 s on 32 vCPUs (AMD EPYC 9755).", "r²SCAN relaxation of the perfect supercell, and band edges in the primitive cell, in our DFT code (144 atoms): 20 s on 32 vCPUs (AMD EPYC)."]}